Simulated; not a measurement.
{"property": "hyperfine couplings of a paramagnetic defect, as ESR and ENDOR would see them", "host": "SiGe, ordered as zinc blende (the real alloy is random)", "formula": "SiGe", "defect": "Fe on a site of Si", "symbol": "Fe_Si", "charge": -1, "spin_S": "5/2", "method": "Every coupling is calculated by DFT, and not measured, in the plane-wave PAW program VASP 6.6.1 (a patched build), with the tensors as in Szász, Hornos, Marsman and Gali (Phys. Rev. B 88, 075202). Each is under its method's name: the screened hybrid HSE06; DD-PBE0, an unscreened hybrid with a share of 1/ε∞ = 0.081 of exact exchange (with ε∞ from HSE06 in our DFT code); the meta-GGA r²SCAN; or the GGA PBEsol. With less exact exchange a trapped carrier tends to spread further. The cell has 216 sites, on r²SCAN's lattice from our DFT code, with the Γ point alone, a cutoff of 400 eV and the PAW files Fe_pv, Ge_GW and Si_GW. The starting structure and the spin came from an earlier search over sites, shapes and spins, in r²SCAN and HSE06 in our DFT code. HSE06 relaxed it at that spin, aiming at forces under 0.05 eV/Å. Each method was then made self-consistent at that one structure and spin, from HSE06's orbitals. To show the one k-point's error, which is probably smaller in the hybrids, PBEsol was also run on a 2×2×2 Monkhorst–Pack mesh. The contact term includes VASP's perturbative term for the core's polarisation at Fe, which VASP finds with a GGA's potential in every method. It leaves out the frozen core's polarisation at Ge and Si. No quadrupole coupling is given for Ge, as the field gradient there depends too much on the PAW file or on spin–orbit coupling. No zero-field splitting is given, since this method can't give one for spins on heavier atoms or on separate anions. The calculation is scalar-relativistic, with no spin–orbit coupling, and so has no g shift and no orbital term. It has no vibrations either. Nuclear spins, moments and abundances are from EasySpin's table, after Stone (IAEA INDC(NDS)-0658 and 0650).", "lab_check": "For transition-metal guests' own nuclei, the method missed its check against 28 measured couplings: HSE06's median error in a coupling's size was 39%, with 8 within 30%. DD-PBE0's was 39%, r²SCAN's 51% and PBEsol's 48%. Even the 16 d³ and d⁵ ions of V to Fe, which have little orbital moment, were all too small in size in HSE06, by 30 to 57%. The 5 d⁷ and d⁸ ions of Co, Ni and Cu, whose orbital term is left out, were all too large, by 15 to 216%. For nuclei other than transition-metal guests' own, the method passed its check against 73 measured couplings of 45 centres: HSE06's median error in a coupling's size was 7%, with 65 within 30%. DD-PBE0's was 7%, r²SCAN's 10% and PBEsol's 19%. HSE06's median error in 16 measured quadrupole couplings' sizes was 8%, and 58 of 71 centres had the point group of their source's model. Signs weren't checked, and many of the measured values were read from abstracts or from others' tables. Another 8 measured centres have no finished calculation.", "known_error": "In tests in HSE06 on a few centres, the largest coupling of the atom with the most spin changed by up to 7% in a cell twice as large (5 centres, in SiC, AlN, Si₃N₄ and HfO₂), by up to 3% with a higher cutoff and finer grids (9 centres), and by under 1% when relaxed further (10). In the first two of those tests, weaker couplings changed by up to 11% and 6%. All of those were at the Γ point. For five more centres in smaller cells of InGaZnO₄, In₂O₃ and ZnO, three of them at a mean-value point, the higher cutoff and finer grids changed none by over 4%. In narrower gaps the spin reaches further, and the errors are larger: for Se⁺ in Si, in PBEsol, 512 sites on a mesh changed the nearest Si's coupling by about 20%, and a weaker one by over a factor of two. Each PAW file was tested on a few small radicals or free ions, against all-electron X2C in PySCF in the same functional, with the coupling's operator by our own code. Each isotope below has VASP's error in a for the worst test with s-like spin, and for the worst with pure p or d spin, whose a comes from polarisation alone, where there was such a test. Those errors are percentages of the all-electron HSE06 value, and a positive one lies on the side away from zero. With p or d spin, much of r²SCAN's and PBEsol's difference from HSE06 in a is this error in the core's treatment, so b and the atoms' spins compare the functionals more fairly. The field gradients weren't tested in that way. Quadrupole couplings of B, Zn, Ga, Ge and In may be somewhat off. Searching 47 defects again, with three times the random moves, found a state that was over 0.1 eV lower at 5 of their 154 stable charges (3%), all in oxides.", "definitions": "Couplings are for H = S·A·I, with the state's whole spin S, and include the sign of the isotope's magnetic moment. The isotropic part a is the contact term. The axial part b is half of the dipolar principal value of largest size, so an axial tensor has a + 2b along its axis and a − b across it. At g = 2, 28.0 MHz splits a line by 1 mT. Vzz is the electric field gradient's principal value of largest size, and η is |Vxx − Vyy|/|Vzz|. In the methods other than HSE06, b and Vzz are from the principal values whose axes lie nearest to HSE06's. An atom's spin is the net spin, in electrons, of all the space that is nearer to it than to any other atom, so a vacancy's is shared among its neighbours. The parts by angular momentum are those within its PAW sphere, which misses much of a diffuse orbital and can take in some of a neighbour's. Places are in Å from the defect's middle. They and the axes are in the Cartesian frame of the primitive cell below. A small v is a vacancy.", "notes": ["Another state, with S = 3/2, was close in energy or lower, and its relaxation in VASP didn't finish, so it may be the ground state.", "Spin lies in the d shell of Fe. Except in high-spin d⁵ and octahedral d³, the missing orbital term can change its couplings by up to a factor of three, or even their sign."], "structure_in_HSE06": {"in_words": "One Fe lies on a 4-fold site of Si, with 4 Ge at 2.43 Å.", "atoms_as_element_x_y_z_spin": ["Fe 0.00 0.00 0.00 3.89", "Ge 1.40 1.40 -1.40 0.10", "Ge -1.40 -1.40 -1.40 0.10", "Ge 1.40 -1.40 1.40 0.10", "Ge -1.40 1.40 1.41 0.10"]}, "spin_on_all_atoms_by_element": {"HSE06": {"Fe": 3.89, "Ge": 0.65, "Si": 0.46}, "DD-PBE0": {"Fe": 3.64, "Ge": 0.79, "Si": 0.57}, "r²SCAN": {"Fe": 3.72, "Ge": 0.74, "Si": 0.54}, "PBEsol": {"Fe": 3.48, "Ge": 0.86, "Si": 0.66}, "PBEsol on the mesh": {"Fe": 3.5, "Ge": 0.82, "Si": 0.69}}, "isotopes": {"⁵⁷Fe": {"I": "1/2", "γ/2π_MHz/T": 1.379, "natural_abundance_percent": 2.119, "tests_on_radicals": {"with pure d spin": {"all_electron_a_in_HSE06_MHz": -40.0, "VASP's_error_percent": {"HSE06": -3, "r²SCAN": 23, "PBEsol": 2}}}}, "⁷³Ge": {"I": "9/2", "γ/2π_MHz/T": -1.49, "Q_barn": -0.19, "natural_abundance_percent": 7.73, "tests_on_radicals": {"with s-like spin": {"all_electron_a_in_HSE06_MHz": -209, "VASP's_error_percent": {"HSE06": 1, "r²SCAN": -2, "PBEsol": 1}}, "with pure p spin": {"all_electron_a_in_HSE06_MHz": -60.2, "VASP's_error_percent": {"HSE06": -3, "r²SCAN": -14, "PBEsol": 0}}, "VASP's_error_in_b_in_HSE06_percent": 1}}, "²⁹Si": {"I": "1/2", "γ/2π_MHz/T": -8.465, "natural_abundance_percent": 4.6832, "tests_on_radicals": {"with s-like spin": {"all_electron_a_in_HSE06_MHz": -416, "VASP's_error_percent": {"HSE06": 1, "r²SCAN": -5, "PBEsol": 2}}, "with pure p spin": {"all_electron_a_in_HSE06_MHz": -145, "VASP's_error_percent": {"HSE06": 3, "r²SCAN": -15, "PBEsol": 8}}, "VASP's_error_in_b_in_HSE06_percent": -1}}}, "about_the_shells": "No symmetry was imposed on the runs. The approximate point group has those of the crystal's operations that keep the nearby atoms within 0.07 Å (0.2 Å in a flexible network, if its bonds match), and the main spins and their couplings within 15%, in HSE06 or on a mesh if one was run. Spins and tensors are averaged over it, since the supercell and its k-point often have less symmetry than the defect. Where they split like nuclei by more than that, the group found is too low. A shell is the nuclei of one element that lie about as far from the defect's middle and whose principal values match within about 5% of the largest, by symmetry or by chance. Its values are their mean, and its place, neighbours and axis are those of one of them. Only the defect's own atoms, those with the most spin and the most strongly coupled are given, and none that lies nearly as close to the defect's image in the next cell. The values are for one frozen structure, whose spin can be gathered on fewer atoms than ESR finds. A real centre that hops or tunnels between like distortions shows their average, and one on another of the host's sites may differ.", "approximate_point_group": "Td", "shells": [{"nucleus": "⁵⁷Fe", "count": 1, "role": "the defect's own and the one with the most spin in HSE06", "place_Å": "0.00 0.00 0.00", "neighbours": "4 Ge at 2.43 Å", "spin_on_each_atom": {"HSE06": 3.894, "DD-PBE0": 3.642, "r²SCAN": 3.716, "PBEsol": 3.481, "PBEsol on the mesh": 3.496}, "spin_in_its_sphere_in_HSE06": {"s": 0.03, "p": 0.123, "d": 3.436}, "isotropic_a_MHz": {"HSE06": -6.28, "DD-PBE0": -4.39, "r²SCAN": -1.06, "PBEsol": -3.11, "PBEsol on the mesh": -3.08}, "core's_part_of_a_in_HSE06_MHz": -23.4, "axial_b_MHz": {"HSE06": 0.0, "DD-PBE0": 0.0, "r²SCAN": 0.0, "PBEsol": 0.0, "PBEsol on the mesh": 0.0}, "principal_values_in_HSE06_MHz": [-6.27, -6.27, -6.27]}, {"nucleus": "⁷³Ge", "count": 4, "place_Å": "1.40 1.40 -1.40", "from_the_nearest_atom_with_the_most_spin_Å": 2.43, "neighbours": "3 Si at 2.39 Å and 1 Fe at 2.43 Å", "spin_on_each_atom": {"HSE06": 0.099, "DD-PBE0": 0.116, "r²SCAN": 0.107, "PBEsol": 0.119, "PBEsol on the mesh": 0.111}, "spin_in_its_sphere_in_HSE06": {"s": 0.008, "p": 0.027, "d": 0.007}, "isotropic_a_MHz": {"HSE06": -6.04, "DD-PBE0": -5.19, "r²SCAN": -5.77, "PBEsol": -4.05, "PBEsol on the mesh": -4.71}, "axial_b_MHz": {"HSE06": -0.87, "DD-PBE0": -1.0, "r²SCAN": -0.97, "PBEsol": -0.98, "PBEsol on the mesh": -0.84}, "principal_values_in_HSE06_MHz": [-7.78, -5.17, -5.17], "axis_of_b_in_HSE06": "0.58 0.58 -0.58"}, {"nucleus": "²⁹Si", "count": 12, "place_Å": "2.78 0.02 -2.77", "from_the_nearest_atom_with_the_most_spin_Å": 3.93, "neighbours": "4 Ge at 2.39 to 2.40 Å", "spin_on_each_atom": {"HSE06": 0.028, "DD-PBE0": 0.033, "r²SCAN": 0.032, "PBEsol": 0.037, "PBEsol on the mesh": 0.037}, "spin_in_its_sphere_in_HSE06": {"s": 0.002, "p": 0.008, "d": 0.002}, "isotropic_a_MHz": {"HSE06": -4.13, "DD-PBE0": -4.73, "r²SCAN": -5.35, "PBEsol": -5.27, "PBEsol on the mesh": -6.46}, "axial_b_MHz": {"HSE06": -0.72, "DD-PBE0": -0.81, "r²SCAN": -0.79, "PBEsol": -0.85, "PBEsol on the mesh": -0.79}, "principal_values_in_HSE06_MHz": [-5.56, -3.42, -3.41], "axis_of_b_in_HSE06": "0.62 -0.49 -0.62"}, {"nucleus": "⁷³Ge", "count": 12, "place_Å": "-4.17 4.17 1.39", "from_the_nearest_atom_with_the_most_spin_Å": 6.06, "neighbours": "4 Si at 2.39 to 2.40 Å", "spin_on_each_atom": {"HSE06": 0.016, "DD-PBE0": 0.019, "r²SCAN": 0.018, "PBEsol": 0.021, "PBEsol on the mesh": 0.02}, "spin_in_its_sphere_in_HSE06": {"s": 0.002, "p": 0.008, "d": 0.001}, "isotropic_a_MHz": {"HSE06": -1.24, "DD-PBE0": -1.35, "r²SCAN": -1.48, "PBEsol": -1.48, "PBEsol on the mesh": -2.02}, "axial_b_MHz": {"HSE06": -0.2, "DD-PBE0": -0.23, "r²SCAN": -0.23, "PBEsol": -0.25, "PBEsol on the mesh": -0.21}, "principal_values_in_HSE06_MHz": [-1.63, -1.05, -1.02], "axis_of_b_in_HSE06": "0.61 -0.61 -0.50"}, {"nucleus": "²⁹Si", "count": 12, "place_Å": "5.56 0.00 -5.55", "from_the_nearest_atom_with_the_most_spin_Å": 7.85, "neighbours": "4 Ge at 2.39 to 2.40 Å", "spin_on_each_atom": {"HSE06": 0.008, "DD-PBE0": 0.01, "r²SCAN": 0.01, "PBEsol": 0.011, "PBEsol on the mesh": 0.012}, "spin_in_its_sphere_in_HSE06": {"s": 0.001, "p": 0.003}, "isotropic_a_MHz": {"HSE06": -1.01, "DD-PBE0": -1.16, "r²SCAN": -1.47, "PBEsol": -1.34, "PBEsol on the mesh": -2.28}, "axial_b_MHz": {"HSE06": -0.23, "DD-PBE0": -0.28, "r²SCAN": -0.27, "PBEsol": -0.31, "PBEsol on the mesh": -0.24}, "principal_values_in_HSE06_MHz": [-1.46, -0.8, -0.76], "axis_of_b_in_HSE06": "0.66 -0.37 -0.66"}], "agreement_between_methods": {"about": "Each is against HSE06. The overlap is 1 − Σ|s − s′|/Σ(|s| + |s′|) over all atoms, and is 1 where their spins are the same. The counts and the mean are over the shells above that have a principal value of 5 MHz or more in HSE06, and the mean is of the changes' sizes, in the principal value whose axis lies nearest to that of HSE06's largest.", "DD-PBE0": {"overlap_of_the_atoms'_spins": 0.95, "shells_with_the_same_sign_of_a": "3 of 3", "same_strongest_shell": true, "mean_change_in_the_largest_principal_value_percent": 17}, "r²SCAN": {"overlap_of_the_atoms'_spins": 0.96, "shells_with_the_same_sign_of_a": "3 of 3", "same_strongest_shell": true, "mean_change_in_the_largest_principal_value_percent": 36}, "PBEsol": {"overlap_of_the_atoms'_spins": 0.92, "shells_with_the_same_sign_of_a": "3 of 3", "same_strongest_shell": false, "mean_change_in_the_largest_principal_value_percent": 33}}, "host_crystal": {"space_group": "F-43m", "primitive_cell_Å": ["2.7734 -2.7734 0.0000", "-2.7734 0.0000 -2.7734", "2.7734 2.7734 0.0000"], "supercell_matrix": [[3, 6, 3], [3, 0, 3], [3, 0, -3]], "nearest_image_Å": 16.6}, "run_times": ["a rough start in PBEsol or PBEsol+U, an HSE06 relaxation, and the couplings in HSE06 and then in the three other methods, and in PBEsol on a mesh, in VASP (216 atoms): 50,283 s on 32 vCPUs (Intel Xeon).", "an HSE06 relaxation and hyperfine couplings in VASP, with no result as it passed its time limit: 60,004 s on 32 vCPUs (AMD EPYC)."]}